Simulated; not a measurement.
{"fragment": "SiH2N(CH3)2", "formula": "SiC2H8N", "face": "NiSi₂(111)", "about": "Part of a network of reactions for the thermal atomic layer deposition of NiSi2 on itself. The slab was cut from the crystal at rev-vdW-DF2's lattice (a = 5.437 Å), and is 10.9 Å thick, with its lowest 50% of atoms held and Si outermost. In rev-vdW-DF2 it had the lowest surface energy of 18 endings of 9 low-index faces that aren't polar, each in its smallest cell, at chemical potentials midway between those of the film's equilibria with its two neighbouring solids. In rev-vdW-DF2's tests of this slab with Cl, CO and an adatom, a finer k-mesh than the energies' moved an energy of adsorption by up to 0.02 eV (2.5%), a wider cell (where the site was the same) by 0.009 eV (1.1%), and more held layers by 0.01 eV (1.2%), where the percentages are of those energies' mean size.", "method": "Plane-wave PAW DFT. rev-vdW-DF2 made the structures and vibrations, from starts that learned potentials proposed, and r²SCAN+rVV10, optB88-vdW and RPBE are single points on those structures. optB88-vdW is close kin to rev-vdW-DF2, so their agreement shows little, and RPBE has no dispersion, so it binds large fragments too weakly. A star marks what is adsorbed. Each fragment is alone in its cell on a clean face, where a film that grows is crowded and rough. Energies are electronic, with no zero-point energy unless they say so. The slab is Ni36Si72, with its lowest 54 atoms held, in a cell of 1.15 nm² by 27.5 Å, with a dipole correction. Its k-mesh is 2×2 shifted for structures and 3×3 shifted for energies, which are extrapolated from a Gaussian smearing of 0.2 eV. Each energy had a search for lower electronic states. rev-vdW-DF2's also tested for a magnet, and the other methods have spin only where it found one. Free molecules and solids were relaxed in rev-vdW-DF2 too, in cells and meshes of their own, and each method has one cutoff for them and the slab. Atoms count as bonded within 1.22 times the sum of their covalent radii plus 0.1 Å, and hollows of different stacking aren't told apart. Wavenumbers are with the slab held still, so by the reduced mass the stretch of a bond to one of its atoms is too low, by up to about half where that atom is much the lighter.", "search": "The learned potential PET-MAD relaxed 112 starts, which were made by docking it at random sites. It then tried 64 changes to the lowest. Another learned potential relaxed 144 more starts. DFT relaxed 4 of the proposed structures.", "known_errors": ["Against 9 binding energies of H, O and small molecules on Ru, Rh and Ir, derived from measurements, the mean absolute error was 0.33 eV (29% of the mean size) in rev-vdW-DF2, 0.49 (43%) in r²SCAN+rVV10, 0.33 (29%) in optB88-vdW and 0.29 (25%) in RPBE. In rev-vdW-DF2, all of them were too strong. RPBE's error is mostly that of NH₃ and two alkanes, which it binds too weakly or not at all. In rev-vdW-DF2, 7 differences between them of over 0.2 eV (0.61 on average) were 25% off, and 100% had the right sign. So rev-vdW-DF2 missed our pass mark (0.2 eV and 25%, with differences under 50% off and 85% right in sign). Trends between faces are barely tested. No measured case had a halogen, a precursor or a large ligand, or was on Mo or a compound.", "A random 75 early fragments were searched again, about three times as hard and from another seed. In rev-vdW-DF2 that found a state over 0.1 eV lower (3% of a mean formation energy) in 6 of them, by at most 0.8 eV. The larger ones among them had had about 50 to 65 starts on PET-MAD, where later ones have 112."], "first_starts_that_became_something_else_on_PET-MAD": {"N(CH3)2* + SiH2*": 2}, "formation_energy_eV": {"reaction": "2 CH4(g) + NH3(g) + SiH4(g) → SiH2N(CH3)2* + 3.5 H2(g)", "rev-vdW-DF2": 0.53, "r²SCAN+rVV10": 0.62, "optB88-vdW": 0.48, "RPBE": 2.04, "range": "1.56 eV, 170% of their mean size (0.14 eV without RPBE)", "signs": "agree"}, "in_rev-vdW-DF2": {"bonded": "N to 1 Si; Si to 1 Si", "bonds_to_the_slab_Å": {"N5–Si(s)": [1.99], "Si10–Si(s)": [2.36]}, "own_bonds_Å": {"C1–N5": 1.5, "N5–C6": 1.5, "N5–Si10": 1.93, "Si10–H11": 1.5, "Si10–H12": 1.5}, "bader_charge_e": -0.24, "bader_charges_e": {"C1": 0.27, "N5": -1.47, "C6": 0.26, "Si10": 1.81}, "work_function_eV": {"clean": 4.74, "with_it": 3.91}, "largest_move_of_a_slab_atom_Å": 0.14, "wavenumbers_cm-1": "72 89 112 215 224 234 269 296 312 365 421 456 515 707 799 855 879 985 1077 1093 1149 1193 1383 1409 1419 1424 1442 1444 2091 2131 2925 2933 3003 3004 3011 3037", "poses_and_their_eV_above_it_on_the_structures_mesh": [["N to 1 Si; Si to 1 Si", 0.0], ["N to 1 Si; Si to 1 Ni and 2 Si", 0.02], ["Si to 1 Si", 0.17]], "structure_Å": "C1 0.00 0.00 2.70; H2 0.50 0.97 2.55; H3 -0.02 -0.25 3.77; H4 -1.02 0.07 2.31; N5 0.75 -1.05 1.95; C6 2.11 -1.16 2.56; H7 2.61 -0.18 2.52; H8 2.72 -1.90 2.01; H9 2.02 -1.49 3.61; Si10 -0.12 -2.76 2.04; H11 0.91 -3.63 2.69; H12 -1.17 -2.42 3.06; Si(s) 0.98 -0.55 0.03; Si(s) -0.89 -3.72 0.02"}, "run_times": ["a search for a fragment's poses with the learned potential PET-MAD (120 atoms): 957 s on 16 vCPUs (AMD EPYC).", "relaxations with a learned potential, and not DFT (120 atoms): 29 s on one shared H100.", "rev-vdW-DF2 relaxation of a slab, 5 runs (108 to 120 atoms): 33 to 201 s each on 16 vCPUs (AMD EPYC).", "rev-vdW-DF2 single point on a slab, with a search for lower electronic states, 4 runs (108 to 120 atoms): 26 to 356 s each on 16 vCPUs (AMD EPYC).", "r²SCAN+rVV10 single point on a slab, with a search for lower electronic states, 2 runs (108 to 120 atoms): 128 to 187 s each on 16 vCPUs (AMD EPYC).", "optB88-vdW single point on a slab, with a search for lower electronic states, 2 runs (108 to 120 atoms): 47 to 49 s each on 16 vCPUs (AMD EPYC).", "RPBE single point on a slab, with a search for lower electronic states, 2 runs (108 to 120 atoms): 45 to 59 s each on 16 vCPUs (AMD EPYC).", "rev-vdW-DF2 force constants of an adsorbate by finite differences in the DFT code, 2 runs (120 atoms): 713 to 719 s each on 16 vCPUs (AMD EPYC)."]}